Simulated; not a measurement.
{"reaction": "[Cu(NO₃)₂(H₂O)₄] + NO₃⁻ ⇌ [Cu(NO₃)₃(H₂O)₃]⁻ + H₂O", "what": "Binding of NO₃⁻, to give Cu(II) with 3 × nitrate, at a net charge of −1", "ligand": {"name": "nitrate", "as_a_neutral_molecule": "HNO₃", "SMILES_without_its_movable_protons,_and_with_its_donors_numbered": "[O-:1][N+]([O-:2])=[O:3]"}, "about": "An equilibrium in water at 25 °C and infinite dilution, of the sort that decides what wet etches, cleans and polishes dissolve and keep in solution. A complex here has one central atom, and is given in its lowest form found, with whatever number of bound waters that has. Ions and ligands are crossed to fill series, so many of these species would really precipitate, polymerise or react further, or form too slowly to be seen, and none of that is considered.", "series": ["Binding of NO₃⁻, to give M(II) with 3 × nitrate, at a net charge of −1", "Binding of L, with a charge of −1, to give Cu(II) with 3 × L, at a net charge of −1", "Binding of NO₃⁻, to give Cu(II) with n × nitrate, at a net charge of +2 − n"], "method": {"solvent": "There are two models of the water, both inside a continuum. The fuller one gives each solute 12 explicit outer waters, beyond any that are bound to its centre. The other has no outer waters. The continuum has no hydrogen bonds, and hydrates small or highly charged ions too weakly, so without outer waters a reaction that neutralises charge is often too favourable by many powers of ten.", "structures": "The learned potential OrbMol-v2, with a cheap continuum and corrections from DFT, searched the number of bound waters, the donors, the protons' places, the shape and the conformation. The lowest forms were then relaxed in B3LYP-D4 by PySCF, in C-PCM water with SMD's radii, with def2-SVP on H to F, def2-TZVP on heavier atoms (less the main groups' f functions), and diffuse functions on N, chalcogens and halogens. They were ranked by their free energy in ωB97M-V, the main method, less 8 kJ/mol for each bound water, which is our estimate of its gain from outer waters. The lowest was given outer waters, as were any close second and any likely form with one or two more bound waters, which may last only among outer ones. The lowest of those was then taken, by that method and the potential's vibrations, or by DFT's own where those were in doubt. It's used in every method. The model with no outer waters uses the form from which that cluster was begun, which needn't be its own lowest. Except under its clusters, a species is described below as it is with no outer waters.", "outer_waters": "The learned potential searched about 250 arrangements of the outer waters on that form, and B3LYP-D4 relaxed the whole of the likeliest cluster in which the solute keeps its protons and ligands. Its vibrations are from one-sided differences of DFT's forces, less the potential's estimate of their anharmonic error. A solute X has the chemical potential of X(H₂O)₁₂, less that of (H₂O)₁₂ at a twelfth of the liquid's concentration. One minimum so stands for the liquid's many arrangements. Bound waters may come off as it relaxes, which leaves more than 12 outer ones, and those further ones are subtracted at water's own chemical potential. The solute's conformation isn't searched again among the waters, so it may keep an inner hydrogen bond that they would really open. A free ligand, or an ion with only water's ligands, usually has the mean of two or three independent searches. Any CCSD(T) value with outer waters is ωB97M-V's, plus what CCSD(T) changes in the reaction without them, in which each proton is for this counted as H₃O⁺ less H₂O. There is none if a species has another form among the waters.", "free_energies": "All methods share the terms for nuclear motion: a rigid rotor with B3LYP-D4's unscaled harmonic vibrations, from differences of its forces, with Grimme's free-rotor entropy for modes under about 100 cm⁻¹. Small imaginary wavenumbers, which waters' nearly free turns often give, count as real. The terms include the spin's multiplicity and the symmetry number, which for a complex and its clusters is that of its donors on the nearest ideal polyhedron, halved if it's chiral and its ligand isn't. A linear complex has the whole molecule's, if that is larger. Other forms, conformers and orbital degeneracy aren't counted. Solutes are at 1 mol/L, and water is the pure liquid.", "stand_ins": "So it searched again, with a closed-shell element standing in for the centre, for the forms and outer waters of [Cu(NO₃)₃(H₂O)₂]⁻. DFT relaxed both results with the real element, and the second was taken if it was clearly lower or a new form.", "energies": "Final energies are single points by PySCF, in the def2-TZVPD basis with density fitting, in SMD's continuum of water at 25 °C, with SMD18's radii for Br and I and at least 2 Å for each metal. Elements past Kr have def2's scalar-relativistic core potentials, and there is no other relativity, no spin–orbit coupling and no counterpoise correction. The second continuum is C-PCM, with 1.2 times the van der Waals radii (1.32 Å for H, and at least 2.4 Å for metals) and no surface tensions. The values in a vacuum are on the same structures. There most ions with two or more negative charges don't bind their last electrons, which only the basis holds in. Open shells are unrestricted. Several fillings of the centre's open shell were tried where its levels lie close.", "water": "With outer waters, a water molecule's chemical potential is the step from (H₂O)₁₂ to (H₂O)₁₃, by the means of about 16 searches of each. Without them, it's that of one molecule in the continuum, at 55.34 mol/L.", "properties": "Charges, spins and Wiberg's bond orders are of ωB97M-V's orbitals in SMD, in intrinsic atomic orbitals that are built on the free atoms' Hartree–Fock orbitals. The frontier levels are that calculation's too, where the lowest empty one is often a diffuse state, and the dipole is about the centre of mass.", "tests": "Of 464 species that were searched again with twice the starts, 13 came out over 14 kJ/mol lower with outer waters, which is 2.5 powers of ten in a constant, and 13 as much higher. The largest fall was 25 kJ/mol. Of 925 searches of outer waters on ions that had several, 1 ended over 25 kJ/mol above their middle one, or the lower of two. Such a stray is left out, but wouldn't be noticed in a complex with a ligand, which nearly always has only one. In 189 reactions with no outer waters, ωB97M-V/def2-QZVPPD was 2.9 kJ/mol from the main method on average (4.2% of their free energies' mean size). In 189 reactions with no outer waters, ωB97M-V by Psi4 was 0.9 kJ/mol from the main method on average (1.3% of their free energies' mean size).", "runs": "The runs below include those on rival forms, whose warnings needn't apply to the forms that are used."}, "results": [{"model": "with 12 outer waters", "equation": "[Cu(NO₃)₂(H₂O)₄] + NO₃⁻ ⇌ [Cu(NO₃)₃(H₂O)₃]⁻ + H₂O", "known_error": "Against 553 binding constants that were measured, or follow from measured constants, ωB97M-V's values with 12 outer waters were 2.5 powers of ten off on average (50% of their mean size), with a mean error of +1.8. The other methods' average misses were: PBE0-D3(BJ) 3.3, r²SCAN-D4 2.9, CCSD(T) 2.5 (on 131). Between like-charged cases that differ only in the ion or the ligand, the 2741 changes were off by 67% of their measured mean size, and 92% of the 1754 of a power of ten or more had the right sign. Within one oxidation state, the 2708 changes were off by 67% of their measured mean size, and 92% of the 1736 of a power of ten or more had the right sign. The check of ωB97M-V, whose marks were 2 powers of ten, 50% and 85%, was missed. For the 270 with a ligand that we class, like this one, as binding by one donor, the mean error was +0.3, with a standard deviation of 1.9. For the 16 with this case's charges, the mean error was −0.1, with a standard deviation of 2.0. For the 59 with this ion, the mean error was +2.8, with a standard deviation of 2.0. For the 27 with this ligand, the mean error was +0.6, with a standard deviation of 1.5.", "scatter": "Independent searches of one solute's outer waters scatter by about 6 kJ/mol, which here is a standard deviation of about 1.5 in the value.", "log₁₀ K of binding": {"ωB97M-V": 0.7, "PBE0-D3(BJ)": 0.5, "r²SCAN-D4": 1.6}, "agreement": "The 3 methods agree in sign, and span 1.1. They share the structures and the model of the water, whose errors aren't in that spread."}, {"model": "with no outer waters", "equation": "[Cu(NO₃)₂(H₂O)₄] + NO₃⁻ ⇌ [Cu(NO₃)₃(H₂O)₂]⁻ + 2 H₂O", "known_error": "Against 553 binding constants that were measured, or follow from measured constants, ωB97M-V's values with no outer waters were 9.3 powers of ten off on average (185% of their mean size), with a mean error of +9.3. The other methods' average misses were: PBE0-D3(BJ) 10.0, r²SCAN-D4 10.1, LC-ωPBE-D3(BJ) 10.4, CCSD(T) 9.1 (on 188). Between like-charged cases that differ only in the ion or the ligand, the 2741 changes were off by 121% of their measured mean size, and 93% of the 1754 of a power of ten or more had the right sign. Within one oxidation state, the 2708 changes were off by 120% of their measured mean size, and 93% of the 1736 of a power of ten or more had the right sign. The check of ωB97M-V, whose marks were 2 powers of ten, 50% and 85%, was missed. For the 270 with a ligand that we class, like this one, as binding by one donor, the mean error was +6.9, with a standard deviation of 5.1. For the 16 with this case's charges, the mean error was +8.7, with a standard deviation of 4.2. For the 59 with this ion, the mean error was +9.6, with a standard deviation of 5.4. For the 27 with this ligand, the mean error was +2.0, with a standard deviation of 1.7.", "log₁₀ K of binding": {"ωB97M-V": 2.1, "PBE0-D3(BJ)": 2.0, "r²SCAN-D4": 3.2, "LC-ωPBE-D3(BJ)": 2.6}, "agreement": "The 4 methods agree in sign, and span 1.2, or 57% of ωB97M-V's value. They share the structures and the model of the water, whose errors aren't in that spread.", "in_another_continuum": {"ωB97M-V in C-PCM": 3.7}}], "free_energy's_parts_kJ_per_mol": {"ωB97M-V energy in a vacuum": -106.3, "ωB97M-V SMD solvation": 112.0, "B3LYP-D4 nuclear motion, with spin and symmetry": -17.5, "total with no outer waters": -11.8, "ωB97M-V change to the model with outer waters": 8.0, "total with 12 outer waters": -3.8}, "species": [{"species": "[Cu(NO₃)₂(H₂O)₄]", "spin": "doublet", "spins_tried": ["doublet"], "ωB97M-V_⟨S²⟩": 0.752, "coordination_number": 6, "shape": "octahedral", "opposite_each_other": ["H₂O and H₂O", "H₂O and H₂O", "O of NO₃ and O of NO₃"], "bonds_to_the_centre": [{"donor": "O of NO₃", "B3LYP-D4_lengths_Å": [2.055, 2.055], "ωB97M-V_bond_orders": [0.18, 0.18]}, {"donor": "H₂O", "B3LYP-D4_lengths_Å": [2.001, 2.001, 2.328, 2.329], "ωB97M-V_bond_orders": [0.19, 0.19, 0.07, 0.07]}], "ωB97M-V_charges_e": {"Cu": 1.45, "NO₃, on average": -0.82, "H₂O, on average": 0.05}, "ωB97M-V_spin_on_the_centre": 0.79, "most_positive_proton": {"on": "O", "ωB97M-V_charge_e": 0.436, "B3LYP-D4_bond_length_Å": 0.972}, "ωB97M-V_levels_eV": {"highest filled": -10.49, "lowest empty": -1.036}, "ωB97M-V_dipole_D": 0.02, "ωB97M-V_SMD_solvation_energy_kJ_per_mol": -130.2, "B3LYP-D4_zero_point_energy_kJ_per_mol": 340.9, "symmetry_number": 8, "searched": {"relaxations by the learned potential": 792, "constitutions ranked by DFT": 58, "forms that DFT began to relax": 13}, "other_forms": [{"form": "[Cu(NO₃)₂(H₂O)₃]", "spin": "doublet", "shape": "square pyramidal", "donors": {"O of NO₃": 2, "H₂O": 3}, "free_energy_above_it_with_no_outer_waters_kJ_per_mol": {"ωB97M-V": -7.1, "PBE0-D3(BJ)": -8.0, "r²SCAN-D4": -7.6, "LC-ωPBE-D3(BJ)": -13.4}}, {"form": "[Cu(NO₃)₂(H₂O)₂]", "spin": "doublet", "shape": "square planar", "donors": {"O of NO₃": 2, "H₂O": 2}, "free_energy_above_it_with_no_outer_waters_kJ_per_mol": {"ωB97M-V": -0.6, "PBE0-D3(BJ)": -2.7, "r²SCAN-D4": -0.4, "LC-ωPBE-D3(BJ)": -11.7}}], "forms_compared_with_outer_waters": {"about": "Each is from its own search, and as DFT left it. Their free energies are by ωB97M-V and the learned potential's vibrations, and are unsure by about 10 kJ/mol. ", "forms": [{"form": "[Cu(NO₃)₂(H₂O)₄]", "spin": "doublet", "shape": "octahedral", "donors": {"O of NO₃": 2, "H₂O": 4}, "free_energy_kJ_per_mol": 0}, {"form": "[Cu(NO₃)₂(H₂O)₃]", "spin": "doublet", "shape": "square pyramidal", "donors": {"O of NO₃": 2, "H₂O": 3}, "free_energy_kJ_per_mol": 5}]}, "its_clusters_with_outer_waters": [{"hydrogen_bonds_given_to_the_outer_waters": 7, "hydrogen_bonds_taken_from_them": 6, "ωB97M-V_charge_on_them_e": 0.3, "B3LYP-D4_bonds_to_the_centre_Å": {"O of NO₃": [2.393, 2.435], "H₂O": [1.999, 2.004, 2.005, 2.018]}, "ωB97M-V_chemical_potential_less_that_with_no_outer_waters_kJ_per_mol": -17.4}]}, {"species": "NO₃⁻", "spin": "singlet", "ωB97M-V_most_negative_donor's_charge_e": -0.6, "ωB97M-V_levels_eV": {"highest filled": -9.76, "lowest empty": 1.329}, "ωB97M-V_dipole_D": 0.0, "ωB97M-V_SMD_solvation_energy_kJ_per_mol": -255.6, "B3LYP-D4_zero_point_energy_kJ_per_mol": 36.6, "symmetry_number": 6, "searched": {"relaxations by the learned potential": 132, "constitutions ranked by DFT": 1, "forms that DFT began to relax": 1}, "its_clusters_with_outer_waters": [{"hydrogen_bonds_given_to_the_outer_waters": 0, "hydrogen_bonds_taken_from_them": 5, "ωB97M-V_charge_on_them_e": -0.22, "ωB97M-V_chemical_potential_less_that_with_no_outer_waters_kJ_per_mol": 8.0}, {"hydrogen_bonds_given_to_the_outer_waters": 0, "hydrogen_bonds_taken_from_them": 5, "ωB97M-V_charge_on_them_e": -0.22, "ωB97M-V_chemical_potential_less_that_with_no_outer_waters_kJ_per_mol": 6.3}, {"hydrogen_bonds_given_to_the_outer_waters": 0, "hydrogen_bonds_taken_from_them": 6, "ωB97M-V_charge_on_them_e": -0.24, "ωB97M-V_chemical_potential_less_that_with_no_outer_waters_kJ_per_mol": 8.5}]}, {"species": "[Cu(NO₃)₃(H₂O)₂]⁻", "spin": "doublet", "spins_tried": ["doublet"], "ωB97M-V_⟨S²⟩": 0.752, "coordination_number": 5, "shape": "square pyramidal", "opposite_each_other": ["H₂O and O of NO₃", "O of NO₃ and O of NO₃"], "bonds_to_the_centre": [{"donor": "O of NO₃", "B3LYP-D4_lengths_Å": [1.997, 2.029, 2.033], "ωB97M-V_bond_orders": [0.21, 0.19, 0.19]}, {"donor": "H₂O", "B3LYP-D4_lengths_Å": [1.985, 2.253], "ωB97M-V_bond_orders": [0.2, 0.07]}], "ωB97M-V_charges_e": {"Cu": 1.42, "NO₃, on average": -0.83, "H₂O, on average": 0.03}, "ωB97M-V_spin_on_the_centre": 0.77, "most_positive_proton": {"on": "O", "ωB97M-V_charge_e": 0.426, "B3LYP-D4_bond_length_Å": 0.971}, "ωB97M-V_levels_eV": {"highest filled": -10.386, "lowest empty": -1.049}, "ωB97M-V_dipole_D": 10.27, "ωB97M-V_SMD_solvation_energy_kJ_per_mol": -212.2, "B3LYP-D4_zero_point_energy_kJ_per_mol": 255.1, "symmetry_number": 1, "searched": {"relaxations by the learned potential": 616, "constitutions ranked by DFT": 46, "forms that DFT began to relax": 18}, "other_forms": [{"form": "[Cu(NO₃)₃(H₂O)]⁻", "spin": "doublet", "shape": "square pyramidal", "donors": {"O of NO₃": 4, "H₂O": 1}, "free_energy_above_it_with_no_outer_waters_kJ_per_mol": {"ωB97M-V": -2.2, "PBE0-D3(BJ)": -1.8, "r²SCAN-D4": -1.1, "LC-ωPBE-D3(BJ)": -7.5}}, {"form": "[Cu(NO₃)₃(H₂O)]⁻", "spin": "doublet", "shape": "octahedral", "donors": {"O of NO₃": 5, "H₂O": 1}, "free_energy_above_it_with_no_outer_waters_kJ_per_mol": {"ωB97M-V": 1.9, "PBE0-D3(BJ)": -0.6, "r²SCAN-D4": 1.2, "LC-ωPBE-D3(BJ)": -3.3}}], "B3LYP-D4_harmonic_wavenumbers_cm⁻¹": "30 34 37 46 60 65 73 78 99 103 127 130 153 164 175 196 214 228 238 290 295 398 408 472 496 709 728 731 744 758 764 770 823 824 825 836 1074 1088 1092 1311 1312 1338 1466 1484 1502 1566 1585 3516 3614 3756 3832", "B3LYP-D4_atoms_Å": "Cu 0.000 0.000 0.000; O 1.918 0.587 0.307; N 2.704 0.080 1.188; O 3.778 0.643 1.393; O 2.367 -0.948 1.798; O 0.279 1.233 -2.366; N -0.145 2.159 -1.661; O -0.396 1.912 -0.420; O -0.338 3.296 -2.083; O -1.882 -0.391 -0.660; N -2.635 -1.363 -0.293; O -2.164 -2.294 0.383; O -3.816 -1.338 -0.633; O 0.494 -1.922 0.046; O -0.596 0.245 2.159; H -1.442 -0.188 2.358; H 1.133 -2.008 0.784; H -0.334 -2.385 0.304; H 0.050 -0.200 2.733", "forms_compared_with_outer_waters": {"about": "Each is from its own search, and as DFT left it. Their free energies are by ωB97M-V and the learned potential's vibrations, and are unsure by about 10 kJ/mol. ", "forms": [{"form": "[Cu(NO₃)₃(H₂O)₃]⁻", "spin": "doublet", "shape": "octahedral", "donors": {"O of NO₃": 3, "H₂O": 3}, "free_energy_kJ_per_mol": 0}, {"form": "[Cu(NO₃)₃(H₂O)]⁻", "spin": "doublet", "shape": "square pyramidal", "donors": {"O of NO₃": 4, "H₂O": 1}, "free_energy_kJ_per_mol": 11}, {"form": "[Cu(NO₃)₃(H₂O)₂]⁻", "spin": "doublet", "shape": "square pyramidal", "donors": {"O of NO₃": 3, "H₂O": 2}, "free_energy_kJ_per_mol": 20}]}, "its_clusters_with_outer_waters": [{"its_form_in_this_cluster": {"form": "[Cu(NO₃)₃(H₂O)₃]⁻", "spin": "doublet", "shape": "octahedral", "donors": {"O of NO₃": 3, "H₂O": 3}}, "hydrogen_bonds_given_to_the_outer_waters": 3, "hydrogen_bonds_taken_from_them": 9, "ωB97M-V_charge_on_them_e": -0.02, "B3LYP-D4_bonds_to_the_centre_Å": {"O of NO₃": [2.05, 2.38, 2.404], "H₂O": [1.972, 1.988, 2.012]}, "ωB97M-V_chemical_potential_less_that_with_no_outer_waters_kJ_per_mol": -19.9}], "the_first_cluster's_B3LYP-D4_atoms_Å": "Cu 0.000 0.000 0.000; O 1.675 1.001 -1.404; N 1.667 0.849 -2.642; O 1.885 1.824 -3.395; O 1.438 -0.279 -3.142; O 0.533 3.144 0.732; N 1.242 2.327 1.350; O 0.839 1.124 1.495; O 2.323 2.647 1.846; O -1.396 -0.967 1.668; N -1.843 -2.092 1.337; O -3.077 -2.233 1.158; O -1.065 -3.051 1.178; O 1.274 -1.448 0.572; O -1.310 1.429 -0.361; O -0.609 -1.175 -1.483; H 1.822 -1.798 -0.204; H 0.718 -2.191 0.886; H -1.557 1.640 -1.324; H -0.901 2.246 0.000; H 0.048 -1.065 -2.203; H -1.518 -1.089 -1.916; O 0.748 0.980 -5.898; H 0.637 1.740 -6.489; H 1.231 1.331 -5.122; O -1.108 4.671 -2.999; H -0.200 4.561 -2.616; H -0.963 4.971 -3.910; O 3.580 -0.164 1.750; H 3.341 0.768 1.892; H 2.734 -0.590 1.505; O -3.753 -3.466 -1.315; H -3.558 -3.151 -0.408; H -4.709 -3.627 -1.322; O -2.095 2.148 -2.716; H -1.898 1.590 -3.513; H -1.759 3.061 -2.900; O -1.760 0.472 -4.805; H -0.848 0.514 -5.176; H -1.845 -0.369 -4.321; O -4.509 0.892 -2.107; H -4.413 0.767 -1.133; H -3.780 1.510 -2.334; O -3.882 0.557 0.576; H -3.742 -0.381 0.809; H -2.978 0.890 0.398; O -2.892 -1.257 -2.729; H -3.529 -0.525 -2.536; H -3.274 -2.060 -2.301; O 4.872 -0.637 -0.625; H 4.491 -0.415 0.262; H 5.709 -1.088 -0.438; O 1.353 4.208 -1.886; H 1.631 3.407 -2.376; H 1.166 3.889 -0.984; O 2.770 -2.188 -1.444; H 3.592 -1.686 -1.214; H 2.348 -1.656 -2.146"}], "run_times": ["a search by a learned potential (OrbMol-v2, with a cheap continuum), with single points by B3LYP-D4 in C-PCM water in PySCF (21 atoms): 294 s on 16 vCPUs (Intel Xeon).", "relaxation of the likeliest forms by B3LYP-D4 in C-PCM water, in PySCF, 4 runs (21 to 22 atoms): 684 to 1,765 s each on 16 vCPUs (AMD EPYC).", "a search by a learned potential (OrbMol-v2, with a cheap continuum), with single points and forces by B3LYP-D4 in C-PCM water in PySCF, 3 runs (21 to 22 atoms): 569 to 1,030 s each on 16 vCPUs (AMD EPYC).", "relaxation of the likeliest forms by B3LYP-D4 in C-PCM water, in PySCF (18 atoms): 236 s on 8 vCPUs (Intel Xeon).", "a search by a learned potential (OrbMol-v2, with a cheap continuum), with single points by B3LYP-D4 in C-PCM water in PySCF, 2 runs (3 to 4 atoms): 18 to 36 s each on 8 vCPUs (AMD EPYC).", "relaxation of the likeliest forms by B3LYP-D4 in C-PCM water, in PySCF, 2 runs (3 to 4 atoms): 17 to 21 s each on 4 vCPUs (AMD EPYC).", "vibrations by B3LYP-D4 in C-PCM water, in PySCF, 2 runs (3 to 4 atoms): 5 to 14 s each on 4 vCPUs (AMD EPYC, Intel Xeon).", "def2-TZVPD single points in PySCF, in four functionals in SMD water, and in ωB97M-V also in C-PCM and a vacuum, 11 runs (3 to 21 atoms): 11 to 1,379 s each on 4 vCPUs (AMD EPYC, Intel Xeon).", "vibrations by B3LYP-D4 in C-PCM water, in PySCF, 6 runs (15 to 21 atoms): 341 to 1,064 s each on 16 vCPUs (AMD EPYC, Intel Xeon).", "a search of outer waters by a learned potential (OrbMol-v2, with a cheap continuum), 8 runs (40 to 58 atoms): 620 to 1,452 s each on 32 vCPUs (AMD EPYC).", "relaxation with outer waters by B3LYP-D4 in C-PCM water, in PySCF, 8 runs (52 to 58 atoms): 1,038 to 3,868 s each on 32 vCPUs (AMD EPYC, Intel Xeon).", "def2-TZVPD single points in PySCF, in three functionals in SMD water, 5 runs (52 to 58 atoms): 1,294 to 2,166 s each on 32 vCPUs (AMD EPYC, Intel Xeon).", "vibrations with outer waters by B3LYP-D4 in C-PCM water, in PySCF, 13 runs (40 to 58 atoms): 1,091 to 5,021 s each on 32 vCPUs (AMD EPYC, Intel Xeon).", "relaxation with outer waters by B3LYP-D4 in C-PCM water, in PySCF, 3 runs (40 atoms): 320 to 703 s each on 16 vCPUs (AMD EPYC, Intel Xeon).", "def2-TZVPD single points in PySCF, in three functionals in SMD water, 3 runs (40 atoms): 1,095 to 1,129 s each on 8 vCPUs (Intel Xeon).", "a search by a learned potential (OrbMol-v2, with a cheap continuum and a closed-shell stand-in for the centre), with single points and forces by B3LYP-D4 in C-PCM water in PySCF (22 atoms): 1,994 s on 16 vCPUs (AMD EPYC).", "def2-TZVPD single points in PySCF, in four functionals in SMD water, and in ωB97M-V also in C-PCM and a vacuum, 3 runs (19 to 22 atoms): 680 to 1,195 s each on 8 vCPUs (AMD EPYC, Intel Xeon).", "a search for forms with more bound waters by a learned potential (OrbMol-v2, with a cheap continuum), with single points by B3LYP-D4 in C-PCM water in PySCF (22 atoms): 158 s on 8 vCPUs (Intel Xeon).", "a search of outer waters by a learned potential (OrbMol-v2, with a cheap continuum), with a closed-shell stand-in for the centre, 3 runs (52 to 58 atoms): 999 to 1,692 s each on 32 vCPUs (AMD EPYC)."]}